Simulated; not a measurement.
{"formula": "Ba2InTeS5", "space_group": "Cmc2_1", "property": "plasma frequency and Fermi velocity", "method": {"name": "r²SCAN+rVV10", "program": "The DFT code and BoltzTraP2 26.3.1", "known_error": "In our tests on 28 metals, its plasma frequencies missed the measured ones by 13% in the median and were mostly too high, most of all in the magnets Fe and FeSn, at 1.7 and 2.6 times the measured."}, "notes": ["BoltzTraP2 interpolated the bands from 220 irreducible k-points. The sums over the Fermi surface are at 300 K, without spin–orbit coupling. The plasma frequency is Drude's, unscreened. All electrons are taken to have one mean free path λ, which isn't calculated. Correlations that make electrons heavier are left out."], "caution": "Some of these results are doubtful; see the notes after them.", "structure": {"cell": {"a": 4.367, "b": 17.9, "c": 12.502}, "sites": [["Ba", "4a", 0, 0.106, 0], ["Ba", "4a", 0, 0.1362, 0.3829], ["In", "4a", 0, 0.4364, 0.2496], ["Te", "4a", 0, 0.2218, 0.6574], ["S", "4a", 0, 0.0482, 0.6453], ["S", "4a", 0, 0.2826, 0.0519], ["S", "4a", 0, 0.3149, 0.3454], ["S", "4a", 0, 0.3555, 0.6881], ["S", "4a", 0, 0.4869, 0.9121]], "relaxed_in": "r²SCAN+rVV10", "starting_structure": "a calculated one from the Alexandria database"}, "values": {"plasma_frequency_eV": 1.85, "rms_fermi_velocity_1e5_m_per_s": 7.53, "resistivity_times_mean_free_path_1e-16_ohm_m2": 108, "lowest_plasma_frequency_eV": 0.05, "highest_plasma_frequency_eV": 3.21, "resistivity_times_mean_free_path_along_best_axis_1e-16_ohm_m2": 36.1, "resistivity_times_mean_free_path_along_worst_axis_1e-16_ohm_m2": null}, "ground_state": {"method": "r²SCAN+rVV10", "program": "dft", "energy_above_hull_meV_per_atom": 62, "magnetic_order": "none"}, "notes_on_the_results": {"notes": ["The plasma frequency is 3.21 eV along a, 0.13 along c and 0.05 along b, with a root mean square of 1.85. On their own k-mesh, these sums have 0.063 states per eV and atom at the Fermi level.", "The resistivity times λ is 36.1 × 10⁻¹⁶ Ω m² along a, 22000 along c and over 100000 along b, with a harmonic mean of 108. A product of over 999 isn't given as a value, since it is only rough, and the k-mesh's noise can make it far too low.", "A plasma frequency under 0.2 eV may be mostly the k-mesh's noise.", "Its free electrons move almost only along one direction. Such a metal often opens a gap by a Peierls distortion, which needs a larger cell or less symmetry than the relaxation allows."]}, "run_times": {"this_property": ["r²SCAN+rVV10 single point with band energies, 5 runs (18 atoms, 120 k-points): from 21 s (bands at 48 k-points) to 69 s (bands at 320 k-points) on 16 vCPUs (AMD EPYC), summing to 4.3 min.", "BoltzTraP2, band interpolation and Boltzmann transport, 3 runs (18 atoms, 3 bands): from 2 s (48 irreducible k-points) to 2 s (220 irreducible k-points) on 4 vCPUs (Intel Xeon), summing to 6 s.", "Together these used 69 vCPU-minutes."]}}